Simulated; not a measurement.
{"defect": "a vacancy of O", "place": "2.9 Å into the β-Ga₂O₃ from interface 1, β-Ga₂O₃(-201) under amorphous SiO₂", "stack": "amorphous SiO₂ on β-Ga₂O₃(-201)", "series": ["the O vacancy in a stack of amorphous SiO₂ on β-Ga₂O₃(-201), by its depth at interface 1, β-Ga₂O₃(-201) under amorphous SiO₂"], "model": "The clean cell has 249 atoms and is 10.6 × 10.6 Å in the plane. It repeats 14 Å of β-Ga₂O₃ and 13 Å of amorphous SiO₂, with no vacuum. The periodic stack has 14 Å of β-Ga₂O₃(-201), at its own lattice, and 13 Å of amorphous SiO₂, with two abrupt interfaces and no hydrogen. The glass was melted and quenched between the crystal's faces, with springs to keep the crystal whole, on the learned potential NEP89, and then annealed on the learned potential PET-MAD, while a restraint kept the layers from polarising along the normal. This one was chosen from 8 that r²SCAN relaxed, by their energies, gaps, built-in fields and odd coordinations. r²SCAN aged it by keeping whichever of 210 local disturbances lowered it, and relaxed its atoms and its period. In r²SCAN its highest filled orbital is a tail state, mostly on one O atom. It is one model of many possible local structures. In HSE06 the clean stack has filled states on O up to 0.4 eV over the crystal's valence edge, which can take a hole from a defect.", "method": "Plane-wave PAW DFT in our DFT code, with waves that fade out about a cutoff of 510 eV and end at 561, the one k-point (¼, ¼, ¼) and 0.01 eV of Gaussian smearing. The meta-GGA r²SCAN and the screened hybrid HSE06 each relaxed all the atoms, at a fixed lattice. The learned potential PET-MAD, which knows no charge, relaxed 58 starts near this site and proposed 26 forms. Rough neutral single points, and then the relaxed states' orbitals, suggested which charges could be stable with the Fermi level between about -0.2 and 4.4 eV on HSE06's scale below. No charge past ±4 was tried, nor past ±2 in a cell that differs from the clean one only by an O atom or an added H. r²SCAN relaxed the likeliest forms, and some that were built by rule, with the charge +2, +1, 0, −1 or −2. In each charge that it held, it also relaxed any new form among the lowest two that another learned potential found from those forms and 32 or more distortions. That search had two rounds, whose starts and forms are counted together, repeats included. The second had more and other distortions, and handed up to twice as many forms to r²SCAN. In the end each charge's Gaussian was moved across the layers from the defect's centre, by its fitted dipole over that charge and by 4 Å at most. The dipole was fitted again there, and that correction is the one used unless it gave a lower energy. The forms were then ranked again. HSE06 relaxed the lowest of them and further starts, with the charge +2, +1, 0, −1 or −2. Each charge's lowest state was then solved again, in every functional, with a free spin and a search for lower electronic states. A charge counts only if it stays at the defect. Its periodic images are removed by this study's own solution of Komsa and Pasquarello's model, with a Gaussian charge and a fitted dipole between layers of calculated permittivity, lined up at the far atoms. As a check, HSE06 relaxed each state again in a cell of twice the area, without that search. A layer's band edges are calculated apart, in the same functional on a k-mesh, and lined up by the potential at its inner atoms. They are the bulk material's, and lack a thin layer's confinement, though a monolayer's are those of the lone sheet. A crystal's have r²SCAN's shift from spin–orbit coupling, which nothing else has, and a glass's lie in the tails of its bands. No energy has vibrations or temperature.", "known_errors": "Against 10 measured levels of dangling bonds at Si and SiC under SiO₂, HSE06 was 0.58 eV off on average (28% of the gap). That failed our check, as it did no better between like cases than predicting no change. On Si its +1/0 levels were on average 0.31 eV too low (28%), and its 0/−1 levels 0.13 eV too high (12%). On SiC those of a C adatom over a second-layer C, which may not be the measured centre, were 2.01 eV too high (62%). Against 46 measured levels of main-group defects in bulk crystals, placed in the middle of such stacks' channels, HSE06 gave a value for 43, and was 0.13 eV off on average (7% of the gap). That missed our marks, but beat predicting no change between like cases. Against 24 measured levels of transition metals placed likewise, HSE06 was 0.18 eV off on average (13% of the gap). That passed our check. Against 9 measured levels in insulators, which are less surely assigned, HSE06 gave a value for 7, and was 0.54 eV off on average (8% of the insulator's calculated gap), mostly too low. That missed our marks, but beat predicting no change between like cases. Against 36 measured valence offsets at insulators, HSE06 was 0.73 eV off on average (36% of their size), mostly too low. That missed our marks, but beat predicting no change between like cases. HSE06's isotropic hyperfine couplings were a median of 22% from 9 measured ones. That missed our marks, but beat predicting no change between like cases. This stack's HSE06 barrier for holes from β-Ga₂O₃ into amorphous SiO₂, as a mean over its interfaces, is 0.39 eV (39%) under the median of 3 laboratories' measurements, which span 0.8 eV. A 4×4 k-mesh moved r²SCAN's formation energies of seven defects by up to 0.03 eV (about 1%) in a stack on Si that is 12 Å wide, and a Si vacancy's by 0.18 eV (about 5%) in one of 11 Å. The search for forms had one round unless the method says two, and it can miss a lower one, above all in a glass. After one round, a harder search put some charge over 0.1 eV lower in r²SCAN in 18 of 70 random defects, by 0.55 eV on average (19% of those formation energies) and up to 1.3. After two, a third round did so in 8 of 50 others, by 0.47 eV on average (23% of those formation energies) and up to 1.0. A state with fewer than two unpaired electrons had our DFT code's light search for lower electronic states, and its standard one lowered none of 180 such states. In 139 defects, VASP's r²SCAN levels on the same structures differed by 0.02 eV on average (0.8% of the first layer's HSE06 gap).", "notes": ["At a level outside the gap of β-Ga₂O₃, one of the two charges would in time give its carrier to those bands. It stays at the defect here, since this thin cell's gap is wider or its own atoms hold it."], "conventions": "Edges, levels and orbitals count from each functional's own valence edge of β-Ga₂O₃, where that layer comes nearest to the defect. A formation energy has the Fermi level there, and exchanges atoms with O₂ molecules. Atoms keep their numbers in the clean stack. The near atoms' places count from the defect's centre, with z across the layers. Each is at its periodic image nearest that, so a bond may cross the cell's edge. An IAO charge is an atom's charge in our DFT code's intrinsic atomic orbitals. A distortion includes any shift of whole layers against each other, which so small a cell can exaggerate.", "the_site_in_the_clean_stack_in_HSE06": {"atoms": [{"atom": "O102", "bonds_angstrom": ["Ga 1.935", "Ga 2.036", "Ga 2.036", "Ga 2.078"], "bond_angles_degrees": [89.4, 91.0, 97.8, 106.2, 124.8, 128.1], "iao_charge": -0.74}], "distances_between_its_neighbours_angstrom": [2.89, 2.9, 2.99, 3.29, 3.52, 3.61]}, "band_edges_eV": {"HSE06": {"β-Ga₂O₃": {"valence": 0.0, "conduction": 4.19}, "amorphous SiO₂": {"valence": -0.84, "conduction": 6.63}}, "HISS": {"β-Ga₂O₃": {"valence": 0.0, "conduction": 5.35}, "amorphous SiO₂": {"valence": -0.88, "conduction": 7.66}}, "TASK": {"β-Ga₂O₃": {"valence": 0.0, "conduction": 4.22}, "amorphous SiO₂": {"valence": -0.94, "conduction": 7.56}}, "r²SCAN": {"β-Ga₂O₃": {"valence": 0.0, "conduction": 3.02}, "amorphous SiO₂": {"valence": -0.85, "conduction": 5.51}}, "G₀W₀ from HSE06, in the bulk crystal, on HSE06's scale, with no like correction to the defect's levels": {"known_error": "G₀W₀'s edges aren't shown to be better than the hybrids'. It has no vertex terms or vibrations, its gap of Si is 1.41 eV, or 26% over the 1.12 measured at room temperature, and a start from r²SCAN made seven crystals' gaps 6 to 15% narrower.", "β-Ga₂O₃": {"valence": -1.09, "conduction": 4.38}}}, "lowest held charges as the Fermi level rises through the gap of β-Ga₂O₃": {"HSE06": ["+2", "0", "−2"], "HISS": ["+2", "0", "−2"], "TASK": ["+2", "0", "−2"], "r²SCAN": ["+2", "0"]}, "charge_transition_levels": [{"charges": "+2/+1", "eV": {"HSE06": 3.48, "HISS": 4.18, "TASK": 2.81, "r²SCAN": 2.48}, "against β-Ga₂O₃": {"in the gap": ["HSE06", "HISS", "TASK", "r²SCAN"]}, "in_HSE06": {"both_charges_can_be_the_lowest": false, "mass_weighted_distortion_angstrom_root_u": 10.4, "note": "The two charges differ in their bonds, so the distortion and any relaxation energy include that rebonding, which may have a barrier.", "from the edges of β-Ga₂O₃, eV": {"over_valence": 3.48, "under_conduction": 0.71}, "from the edges of amorphous SiO₂, eV": {"over_valence": 4.32, "under_conduction": 3.15}, "at the fixed atoms of charge +2": {"vertical_level_eV": 4.5, "relaxation_energy_eV": 1.02}, "at the fixed atoms of charge +1": {"vertical_level_eV": 1.47, "relaxation_energy_eV": 2.01}, "eV in a cell of twice the area": 3.34}}, {"charges": "+2/0", "eV": {"HSE06": 2.93, "HISS": 3.6, "TASK": 2.22, "r²SCAN": 2.02}, "against β-Ga₂O₃": {"in the gap": ["HSE06", "HISS", "TASK", "r²SCAN"]}, "in_HSE06": {"both_charges_can_be_the_lowest": true, "mass_weighted_distortion_angstrom_root_u": 15.6, "note": "The two charges differ in their bonds, so the distortion and any relaxation energy include that rebonding, which may have a barrier.", "from the edges of β-Ga₂O₃, eV": {"over_valence": 2.93, "under_conduction": 1.26}, "from the edges of amorphous SiO₂, eV": {"over_valence": 3.77, "under_conduction": 3.7}, "eV in a cell of twice the area": 2.86}}, {"charges": "+1/0", "eV": {"HSE06": 2.38, "HISS": 3.02, "TASK": 1.63, "r²SCAN": 1.55}, "against β-Ga₂O₃": {"in the gap": ["HSE06", "HISS", "TASK", "r²SCAN"]}, "in_HSE06": {"both_charges_can_be_the_lowest": false, "mass_weighted_distortion_angstrom_root_u": 9.3, "note": "The two charges differ in their bonds, so the distortion and any relaxation energy include that rebonding, which may have a barrier.", "from the edges of β-Ga₂O₃, eV": {"over_valence": 2.38, "under_conduction": 1.81}, "from the edges of amorphous SiO₂, eV": {"over_valence": 3.22, "under_conduction": 4.25}, "at the fixed atoms of charge +1": {"vertical_level_eV": 4.06, "relaxation_energy_eV": 1.68}, "at the fixed atoms of charge 0": {"vertical_level_eV": 0.66, "relaxation_energy_eV": 1.72}, "eV in a cell of twice the area": 2.39}}, {"charges": "0/−1", "eV": {"HSE06": 4.39, "HISS": 5.21, "TASK": 3.83, "r²SCAN": 3.49}, "against β-Ga₂O₃": {"over the conduction edge": ["HSE06", "r²SCAN"], "in the gap": ["HISS", "TASK"]}, "in_HSE06": {"both_charges_can_be_the_lowest": false, "mass_weighted_distortion_angstrom_root_u": 15.3, "note": "The two charges differ in their bonds, so the distortion and any relaxation energy include that rebonding, which may have a barrier.", "from the edges of β-Ga₂O₃, eV": {"over_valence": 4.39, "under_conduction": -0.2}, "from the edges of amorphous SiO₂, eV": {"over_valence": 5.23, "under_conduction": 2.24}, "at the fixed atoms of charge −1": {"vertical_level_eV": 2.43, "relaxation_energy_eV": 1.95}, "eV in a cell of twice the area": 4.41}}, {"charges": "0/−2", "eV": {"HSE06": 3.96, "HISS": 4.71, "TASK": 3.35, "r²SCAN": 3.1}, "against β-Ga₂O₃": {"in the gap": ["HSE06", "HISS", "TASK"], "over the conduction edge": ["r²SCAN"]}, "in_HSE06": {"both_charges_can_be_the_lowest": true, "mass_weighted_distortion_angstrom_root_u": 13.7, "that without the shift of the whole β-Ga₂O₃ against the rest": 12.4, "note": "The two charges differ in their bonds, so the distortion and any relaxation energy include that rebonding, which may have a barrier.", "from the edges of β-Ga₂O₃, eV": {"over_valence": 3.96, "under_conduction": 0.23}, "from the edges of amorphous SiO₂, eV": {"over_valence": 4.8, "under_conduction": 2.67}, "eV in a cell of twice the area": 4.02}}, {"charges": "−1/−2", "eV": {"HSE06": 3.53, "HISS": 4.21, "TASK": 2.86, "r²SCAN": 2.71}, "against β-Ga₂O₃": {"in the gap": ["HSE06", "HISS", "TASK", "r²SCAN"]}, "in_HSE06": {"both_charges_can_be_the_lowest": false, "mass_weighted_distortion_angstrom_root_u": 12.1, "note": "The two charges differ in their bonds, so the distortion and any relaxation energy include that rebonding, which may have a barrier.", "from the edges of β-Ga₂O₃, eV": {"over_valence": 3.53, "under_conduction": 0.66}, "from the edges of amorphous SiO₂, eV": {"over_valence": 4.37, "under_conduction": 3.1}, "at the fixed atoms of charge −2": {"vertical_level_eV": 1.95, "relaxation_energy_eV": 1.58}, "eV in a cell of twice the area": 3.64}}], "U = E(q+1) + E(q−1) − 2E(q), in eV, by q": {"+1": {"HSE06": -1.1, "HISS": -1.15, "TASK": -1.18, "r²SCAN": -0.94}, "0": {"HSE06": 2.01, "HISS": 2.18, "TASK": 2.2, "r²SCAN": 1.95}, "−1": {"HSE06": -0.86, "HISS": -1.0, "TASK": -0.97, "r²SCAN": -0.79}}, "charge_states": [{"charge": "+2", "formation_energy_eV": {"HSE06": -1.24, "HISS": -2.24, "r²SCAN": 0.8}, "in_HSE06": {"net_spin_moment_mu_B": 0, "atoms": [{"atom": "Ga41", "bonds_angstrom": {"O94": 1.802, "O97": 1.808, "O70": 1.812, "O120": 2.063}, "bond_angles_degrees": [86.5, 89.2, 111.6, 112.4, 117.6, 135.2], "iao_charge": 1.16, "iao_charge_in_the_clean_stack": 1.14}, {"atom": "Ga46", "bonds_angstrom": {"O129": 1.9, "O142": 1.909, "O113": 1.931, "O108": 1.955, "O124": 2.098}, "iao_charge": 1.15, "iao_charge_in_the_clean_stack": 1.12}, {"atom": "Ga56", "bonds_angstrom": {"O135": 1.782, "O144": 1.828, "O142": 1.843, "O245": 2.047}, "bond_angles_degrees": [96.1, 101.5, 112.0, 113.5, 115.8, 116.2], "iao_charge": 1.17, "iao_charge_in_the_clean_stack": 1.15}, {"atom": "Ga47", "bonds_angstrom": {"O125": 1.811, "O116": 1.909, "O103": 1.912, "O144": 1.957}, "bond_angles_degrees": [90.2, 94.8, 95.8, 100.4, 105.0, 152.5], "iao_charge": 1.14, "iao_charge_in_the_clean_stack": 1.12}, {"atom": "Ga49", "bonds_angstrom": {"O149": 1.856, "O121": 1.857, "O110": 1.895, "O104": 1.93}, "bond_angles_degrees": [86.2, 98.4, 100.2, 102.5, 103.9, 156.0], "iao_charge": 1.14, "iao_charge_in_the_clean_stack": 1.12}, {"atom": "O120", "bonds_angstrom": {"Ga40": 1.895, "Ga51": 1.958, "Ga41": 2.063, "Ga55": 2.207}, "bond_angles_degrees": [87.4, 88.6, 89.3, 93.7, 131.8, 134.2], "iao_charge": -0.75, "iao_charge_in_the_clean_stack": -0.75}], "distances_across_the_defect_angstrom": {"Ga56–Ga47": 3.33, "Ga46–Ga56": 3.4, "Ga46–Ga47": 3.58, "Ga41–Ga56": 4.01, "Ga41–Ga46": 4.69, "Ga41–Ga47": 4.71}, "new_bonds_angstrom": {"Ga41–O120": 2.06, "Ga56–O245": 2.05}, "broken_bonds_angstrom": {"Ga49–O120": 2.63}, "largest_move_of_a_host_atom_angstrom": {"within 5 Å": 1.03, "beyond": 0.2}, "included_correction_for_periodic_images_eV": 0.24, "near_atoms_angstrom": {"Ga46": [0.43, 2.07, 0.92], "Ga47": [-2.09, -0.47, 0.85], "O142": [1.3, 0.75, 1.98], "O97": [0.39, -2.47, -0.72], "Ga56": [0.87, -1.02, 2.27], "O144": [-0.88, -1.47, 2.02], "O116": [-2.46, 0.91, -0.41], "O94": [2.57, -0.42, -0.57], "O124": [-1.3, 1.43, 1.92], "Ga41": [1.75, -1.66, -1.59], "O113": [-0.65, 2.93, -0.44], "O108": [1.98, 2.34, -0.24], "O103": [-2.41, -1.9, -0.38], "O135": [2.01, -2.12, 1.47], "O79": [-1.51, -0.47, -3.09], "Ga42": [-1.26, -2.94, -1.35], "O70": [1.29, -1.2, -3.28], "Ga51": [1.48, -3.66, 0.4], "Ga55": [3.66, -1.56, 0.66], "O125": [-3.74, -0.7, 1.57], "O129": [0.64, 3.77, 1.75], "O120": [2.97, -3.11, -0.75], "O245": [0.98, -1.66, 4.21], "Ga40": [3.54, -3.58, -2.49], "O121": [4.76, -2.91, 1.36], "O110": [-4.53, -3.97, -0.58], "O104": [4.27, 4.58, -0.5], "Ga49": [4.69, -4.59, 0.58], "O149": [-4.66, 4.94, 1.81]}}, "change of HSE06's formation energy in a cell of twice the area, eV": 0.14, "higher_forms_without_the_electronic_search": {"r²SCAN": [{"eV_higher": 0.4, "net_spin_moment_mu_B": 0, "new_bonds_angstrom": {"Ga41–O120": 2.0, "Ga56–O97": 2.05}, "broken_bonds_angstrom": {"Ga49–O120": 2.73, "Ga51–O97": 2.45}}]}}, {"charge": "+1", "formation_energy_eV": {"HSE06": 2.24, "HISS": 1.94, "r²SCAN": 3.29}, "in_HSE06": {"net_spin_moment_mu_B": 1, "atoms": [{"atom": "Ga41", "bonds_angstrom": {"O97": 1.824, "O94": 1.835, "O70": 1.864}, "bond_angles_degrees": [103.7, 107.7, 109.7], "iao_charge": 0.87, "iao_charge_in_the_clean_stack": 1.14}, {"atom": "Ga46", "bonds_angstrom": {"O142": 1.924, "O113": 1.933, "O108": 1.939, "O129": 1.943, "O124": 2.158}, "iao_charge": 1.08, "iao_charge_in_the_clean_stack": 1.12}, {"atom": "Ga56", "bonds_angstrom": {"O135": 1.779, "O144": 1.819, "O142": 1.839, "O245": 2.08}, "bond_angles_degrees": [94.0, 102.4, 112.7, 113.8, 114.3, 117.2], "iao_charge": 1.15, "iao_charge_in_the_clean_stack": 1.15}, {"atom": "Ga47", "bonds_angstrom": {"O125": 1.821, "O103": 1.915, "O116": 1.938, "O144": 1.988, "O124": 2.22}, "iao_charge": 1.09, "iao_charge_in_the_clean_stack": 1.12}], "distances_across_the_defect_angstrom": {"Ga56–Ga47": 3.29, "Ga46–Ga56": 3.36, "Ga46–Ga47": 3.47, "Ga41–Ga56": 3.62, "Ga41–Ga46": 3.65, "Ga41–Ga47": 3.76}, "new_bonds_angstrom": {"Ga56–O245": 2.08}, "largest_move_of_a_host_atom_angstrom": {"within 5 Å": 0.62, "beyond": 0.15}, "hirshfeld_spins": {"Ga41": 0.39, "Ga46": 0.09, "O94": 0.07, "Ga47": 0.06}, "hyperfine_couplings_MHz": [{"atom": "Ga41", "isotope": "Ga-69", "isotropic": 2059.2, "principal_values": [1985.3, 1986.6, 2205.6]}, {"atom": "Ga46", "isotope": "Ga-69", "isotropic": 184.9, "principal_values": [174.9, 175.5, 204.3]}, {"atom": "Ga47", "isotope": "Ga-69", "isotropic": 81.2, "principal_values": [75.7, 76.0, 91.9]}, {"atom": "O94", "isotope": "O-17", "isotropic": -51.4, "principal_values": [-74.8, -40.2, -39.4]}], "localised_orbitals": [{"eV": 2.0, "spin": "up", "filling": 1.0, "share_on_the_near_atoms": 0.86, "largest_shares": {"Ga41": 0.38, "O94": 0.08, "Ga46": 0.08, "O97": 0.07}}, {"eV": 3.71, "spin": "down", "filling": 0.0, "share_on_the_near_atoms": 0.75, "largest_shares": {"Ga41": 0.24, "Ga46": 0.1, "Ga47": 0.07, "O94": 0.05}}, {"eV": 5.26, "spin": "down", "filling": 0.0, "share_on_the_near_atoms": 0.42, "largest_shares": {"Ga41": 0.14, "Ga57": 0.07, "Ga56": 0.04, "Ga47": 0.04}}], "included_correction_for_periodic_images_eV": 0.12, "near_atoms_angstrom": {"Ga41": [1.0, -0.9, -1.37], "Ga46": [0.46, 1.97, 0.82], "Ga47": [-2.01, -0.46, 0.84], "O142": [1.33, 0.73, 2.0], "Ga56": [0.9, -1.05, 2.24], "O124": [-1.3, 1.36, 1.9], "O144": [-0.84, -1.52, 2.04], "O97": [0.46, -2.55, -0.82], "O116": [-2.55, 0.92, -0.42], "O94": [2.65, -0.51, -0.66], "O113": [-0.64, 2.91, -0.46], "O103": [-2.35, -1.91, -0.37], "O108": [2.03, 2.29, -0.27], "O135": [2.05, -2.14, 1.42], "O79": [-1.52, -0.44, -3.1], "Ga42": [-1.24, -3.0, -1.32], "O70": [1.21, -1.1, -3.21], "O125": [-3.66, -0.7, 1.58], "O129": [0.64, 3.69, 1.71], "O245": [1.0, -1.7, 4.21]}}, "change of HSE06's formation energy in a cell of twice the area, eV": 0.0, "higher_forms_without_the_electronic_search": {"r²SCAN": [{"eV_higher": 0.22, "net_spin_moment_mu_B": 1, "new_bonds_angstrom": {"Ga41–O120": 2.05}, "broken_bonds_angstrom": {"Ga49–O120": 2.55}}, {"eV_higher": 0.25, "net_spin_moment_mu_B": 1, "new_bonds_angstrom": {"Ga41–O120": 2.11, "Ga56–O245": 2.13}, "broken_bonds_angstrom": {"Ga49–O120": 2.54}}]}}, {"charge": "0", "formation_energy_eV": {"HSE06": 4.63, "HISS": 4.96, "r²SCAN": 4.83}, "in_HSE06": {"net_spin_moment_mu_B": 0, "atoms": [{"atom": "Ga41", "bonds_angstrom": {"O97": 1.835, "O94": 1.875, "O70": 1.911, "Ga46": 2.557}, "bond_angles_degrees": [83.9, 98.6, 101.5, 106.1, 127.2, 130.8], "iao_charge": 0.8, "iao_charge_in_the_clean_stack": 1.14}, {"atom": "Ga46", "bonds_angstrom": {"O108": 1.885, "O113": 1.957, "O142": 2.057, "Ga41": 2.557}, "bond_angles_degrees": [93.0, 95.6, 97.8, 98.9, 124.8, 133.8], "iao_charge": 0.76, "iao_charge_in_the_clean_stack": 1.12}, {"atom": "Ga56", "bonds_angstrom": {"O135": 1.78, "O144": 1.816, "O142": 1.83, "O245": 2.111}, "bond_angles_degrees": [91.7, 101.5, 111.8, 115.2, 116.6, 117.6], "iao_charge": 1.15, "iao_charge_in_the_clean_stack": 1.15}, {"atom": "Ga47", "bonds_angstrom": {"O125": 1.82, "O103": 1.952, "O116": 1.972, "O144": 1.989, "O124": 2.038}, "iao_charge": 1.1, "iao_charge_in_the_clean_stack": 1.12}, {"atom": "O124", "bonds_angstrom": {"Si165": 1.641, "Ga47": 2.038, "Ga53": 2.16}, "bond_angles_degrees": [94.3, 122.2, 132.1], "iao_charge": -0.83, "iao_charge_in_the_clean_stack": -0.82}, {"atom": "O129", "bonds_angstrom": {"Si152": 1.652, "Ga52": 1.918, "Ga50": 2.279}, "bond_angles_degrees": [94.0, 104.2, 140.8], "iao_charge": -0.86, "iao_charge_in_the_clean_stack": -0.82}], "distances_across_the_defect_angstrom": {"Ga41–Ga46": 2.56, "Ga46–Ga56": 3.25, "Ga56–Ga47": 3.26, "Ga46–Ga47": 3.31, "Ga41–Ga56": 3.53, "Ga41–Ga47": 3.78}, "new_bonds_angstrom": {"Ga41–Ga46": 2.56, "Ga56–O245": 2.11}, "broken_bonds_angstrom": {"Ga46–O124": 2.83, "Ga46–O129": 2.93}, "largest_move_of_a_host_atom_angstrom": {"within 5 Å": 0.84, "beyond": 0.15}, "localised_orbitals": [{"eV": 1.18, "spin": "both", "filling": 1.0, "share_on_the_near_atoms": 0.85, "largest_shares": {"Ga46": 0.24, "Ga41": 0.2, "O94": 0.12, "O97": 0.05}}, {"eV": 5.36, "spin": "both", "filling": 0.0, "share_on_the_near_atoms": 0.53, "largest_shares": {"Ga47": 0.08, "Ga41": 0.08, "Ga46": 0.08, "Ga56": 0.05}}], "included_correction_for_periodic_images_eV": -0.03, "near_atoms_angstrom": {"Ga46": [0.58, 1.35, 0.04], "Ga41": [0.98, -0.79, -1.3], "Ga47": [-2.04, -0.45, 0.95], "O142": [1.27, 0.7, 1.87], "Ga56": [0.89, -1.05, 2.22], "O97": [0.49, -2.5, -0.84], "O144": [-0.85, -1.55, 2.1], "O116": [-2.58, 0.88, -0.4], "O124": [-1.52, 1.25, 1.94], "O94": [2.75, -0.58, -0.73], "O113": [-0.56, 2.83, -0.53], "O103": [-2.32, -1.93, -0.3], "O108": [2.16, 2.25, -0.44], "O135": [2.05, -2.14, 1.42], "O79": [-1.53, -0.41, -3.09], "Ga42": [-1.21, -3.03, -1.26], "O70": [1.21, -1.06, -3.18], "Ga53": [-2.56, 2.56, 0.57], "Si165": [-1.38, 1.59, 3.54], "O125": [-3.71, -0.76, 1.62], "O129": [0.75, 3.79, 1.66], "O245": [1.01, -1.7, 4.22], "Ga52": [-0.3, 4.68, 0.32], "Ga50": [2.67, 3.9, 0.45], "Si152": [0.11, 4.31, 3.09]}}, "change of HSE06's formation energy in a cell of twice the area, eV": 0.01, "higher_forms_without_the_electronic_search": {"r²SCAN": [{"eV_higher": 0.39, "net_spin_moment_mu_B": 0, "new_bonds_angstrom": {"Ga41–Ga56": 2.56}}, {"eV_higher": 0.47, "net_spin_moment_mu_B": 0, "new_bonds_angstrom": {"Ga41–O120": 2.08, "Ga47–Ga56": 2.5, "O144–Si181": 1.86}, "broken_bonds_angstrom": {"Ga47–O124": 2.64, "Ga47–O144": 3.04, "Ga49–O120": 2.52}}]}}, {"charge": "−1", "formation_energy_eV": {"HSE06": 9.01, "HISS": 10.17, "r²SCAN": 8.33}, "in_HSE06": {"net_spin_moment_mu_B": 1, "atoms": [{"atom": "Ga41", "bonds_angstrom": {"O97": 1.854, "O94": 1.863, "O70": 1.91}, "bond_angles_degrees": [99.0, 104.7, 107.8], "iao_charge": 0.77, "iao_charge_in_the_clean_stack": 1.14}, {"atom": "Ga46", "bonds_angstrom": {"O142": 1.868, "O113": 1.919, "O129": 1.941, "O108": 1.997, "O124": 2.066}, "iao_charge": 1.1, "iao_charge_in_the_clean_stack": 1.12}, {"atom": "Ga56", "bonds_angstrom": {"O135": 1.879, "O142": 1.936, "O144": 1.956, "Ga47": 2.528}, "bond_angles_degrees": [86.9, 99.2, 105.0, 108.0, 122.9, 137.6], "iao_charge": 0.8, "iao_charge_in_the_clean_stack": 1.15}, {"atom": "Ga47", "bonds_angstrom": {"O125": 1.886, "O103": 1.915, "O116": 1.937, "Ga56": 2.528}, "bond_angles_degrees": [86.4, 90.6, 98.6, 112.5, 123.5, 133.7], "iao_charge": 0.73, "iao_charge_in_the_clean_stack": 1.12}, {"atom": "O124", "bonds_angstrom": {"Si165": 1.669, "Ga46": 2.066, "Ga53": 2.094}, "bond_angles_degrees": [95.0, 119.6, 132.0], "iao_charge": -0.83, "iao_charge_in_the_clean_stack": -0.82}, {"atom": "O144", "bonds_angstrom": {"Ga57": 1.801, "Si181": 1.831, "Ga56": 1.956}, "bond_angles_degrees": [109.8, 114.4, 130.4], "iao_charge": -0.77, "iao_charge_in_the_clean_stack": -0.75}], "distances_across_the_defect_angstrom": {"Ga56–Ga47": 2.53, "Ga41–Ga56": 3.1, "Ga46–Ga56": 3.11, "Ga41–Ga47": 3.44, "Ga46–Ga47": 3.45, "Ga41–Ga46": 3.72}, "new_bonds_angstrom": {"Ga47–Ga56": 2.53, "O144–Si181": 1.83}, "broken_bonds_angstrom": {"Ga47–O124": 2.63, "Ga47–O144": 3.11}, "largest_move_of_a_host_atom_angstrom": {"within 5 Å": 1.1, "beyond": 0.36}, "hirshfeld_spins": {"Ga41": 0.45, "Ga47": 0.07, "O94": 0.07}, "hyperfine_couplings_MHz": [{"atom": "Ga41", "isotope": "Ga-69", "isotropic": 3456.4, "principal_values": [3370.9, 3372.9, 3625.5]}, {"atom": "Ga47", "isotope": "Ga-69", "isotropic": 350.7, "principal_values": [333.4, 337.8, 381.1]}, {"atom": "Ga56", "isotope": "Ga-69", "isotropic": 277.9, "principal_values": [264.7, 268.7, 300.3]}, {"atom": "O94", "isotope": "O-17", "isotropic": -58.1, "principal_values": [-83.1, -46.0, -45.2]}], "localised_orbitals": [{"eV": 1.15, "spin": "up", "filling": 1.0, "share_on_the_near_atoms": 0.78, "largest_shares": {"Ga47": 0.17, "Ga56": 0.16, "O103": 0.09, "Ga41": 0.08}}, {"eV": 1.42, "spin": "down", "filling": 1.0, "share_on_the_near_atoms": 0.78, "largest_shares": {"Ga47": 0.21, "Ga56": 0.2, "O103": 0.09, "O144": 0.08}}, {"eV": 2.97, "spin": "up", "filling": 1.0, "share_on_the_near_atoms": 0.83, "largest_shares": {"Ga41": 0.4, "Ga47": 0.09, "Ga56": 0.07, "O94": 0.07}}, {"eV": 4.66, "spin": "down", "filling": 0.0, "share_on_the_near_atoms": 0.56, "largest_shares": {"Ga41": 0.24, "Ga47": 0.05, "O94": 0.04, "Ga56": 0.04}}], "included_correction_for_periodic_images_eV": 0.05, "near_atoms_angstrom": {"Ga41": [0.94, -0.84, -1.37], "Ga56": [0.37, -0.92, 1.68], "Ga47": [-1.87, -0.48, 0.58], "Ga46": [0.41, 2.08, 0.87], "O142": [1.27, 0.78, 1.9], "O94": [2.64, -0.51, -0.7], "O97": [0.48, -2.58, -0.92], "O116": [-2.58, 0.98, -0.47], "O124": [-1.31, 1.69, 1.94], "O135": [1.86, -2.02, 1.39], "O113": [-0.66, 2.98, -0.44], "O108": [1.98, 2.36, -0.34], "O103": [-2.44, -1.93, -0.53], "Ga42": [-1.24, -3.03, -1.34], "O79": [-1.57, -0.38, -3.16], "O70": [1.19, -1.07, -3.25], "O144": [-0.63, -1.79, 3.12], "Ga53": [-2.58, 2.66, 0.59], "O125": [-3.52, -0.68, 1.47], "Si165": [-1.26, 1.68, 3.61], "O129": [0.63, 3.8, 1.75], "Ga57": [-1.21, -3.41, 2.57], "Si181": [-0.23, -1.18, 4.79]}}, "change of HSE06's formation energy in a cell of twice the area, eV": 0.03, "higher_forms_without_the_electronic_search": {"r²SCAN": [{"eV_higher": 0.38, "net_spin_moment_mu_B": 1, "new_bonds_angstrom": {"Ga41–Ga46": 2.52}, "broken_bonds_angstrom": {"Ga46–O124": 2.98, "Ga46–O129": 2.98}}]}}, {"charge": "−2", "formation_energy_eV": {"HSE06": 12.54, "HISS": 14.38, "r²SCAN": 11.03}, "in_HSE06": {"net_spin_moment_mu_B": 0, "atoms": [{"atom": "Ga41", "bonds_angstrom": {"O97": 1.858, "O94": 1.896, "O70": 1.933, "Ga46": 2.507}, "bond_angles_degrees": [85.3, 95.8, 100.5, 104.5, 130.2, 131.0], "iao_charge": 0.74, "iao_charge_in_the_clean_stack": 1.14}, {"atom": "Ga46", "bonds_angstrom": {"O108": 1.895, "O113": 1.94, "O142": 1.961, "Ga41": 2.507}, "bond_angles_degrees": [91.2, 98.4, 98.5, 100.8, 127.3, 130.5], "iao_charge": 0.78, "iao_charge_in_the_clean_stack": 1.12}, {"atom": "Ga56", "bonds_angstrom": {"O135": 1.906, "O142": 1.945, "O144": 1.962, "Ga47": 2.473}, "bond_angles_degrees": [88.7, 97.0, 103.2, 103.8, 131.3, 139.3], "iao_charge": 0.8, "iao_charge_in_the_clean_stack": 1.15}, {"atom": "Ga47", "bonds_angstrom": {"O125": 1.872, "O116": 1.968, "O103": 1.982, "Ga56": 2.473}, "bond_angles_degrees": [85.7, 91.7, 94.5, 110.4, 128.0, 133.1], "iao_charge": 0.73, "iao_charge_in_the_clean_stack": 1.12}, {"atom": "O124", "bonds_angstrom": {"Si165": 1.625, "Ga53": 1.939}, "bond_angles_degrees": [137.0], "iao_charge": -0.87, "iao_charge_in_the_clean_stack": -0.82}, {"atom": "O129", "bonds_angstrom": {"Si152": 1.653, "Ga52": 1.906, "Ga50": 2.226}, "bond_angles_degrees": [95.8, 108.4, 139.8], "iao_charge": -0.85, "iao_charge_in_the_clean_stack": -0.82}, {"atom": "O144", "bonds_angstrom": {"Si181": 1.793, "Ga57": 1.802, "Ga56": 1.962}, "bond_angles_degrees": [108.4, 112.7, 135.9], "iao_charge": -0.78, "iao_charge_in_the_clean_stack": -0.75}, {"atom": "Ga59", "bonds_angstrom": {"O149": 1.78, "O141": 1.816, "O137": 1.818, "O224": 2.127}, "bond_angles_degrees": [82.2, 89.8, 106.1, 109.2, 129.3, 143.8], "iao_charge": 1.16, "iao_charge_in_the_clean_stack": 1.16}], "distances_across_the_defect_angstrom": {"Ga56–Ga47": 2.47, "Ga41–Ga46": 2.51, "Ga46–Ga56": 2.97, "Ga41–Ga56": 3.16, "Ga46–Ga47": 3.24, "Ga41–Ga47": 3.55}, "new_bonds_angstrom": {"Ga41–Ga46": 2.51, "Ga47–Ga56": 2.47, "O144–Si181": 1.79}, "broken_bonds_angstrom": {"Ga46–O124": 3.05, "Ga46–O129": 2.99, "Ga47–O144": 3.12, "Ga59–O220": 2.99}, "largest_move_of_a_host_atom_angstrom": {"within 5 Å": 1.2, "beyond": 0.56}, "localised_orbitals": [{"eV": 1.26, "spin": "both", "filling": 1.0, "share_on_the_near_atoms": 0.8, "largest_shares": {"Ga46": 0.13, "Ga41": 0.12, "O142": 0.08, "O94": 0.07}}, {"eV": 2.45, "spin": "both", "filling": 1.0, "share_on_the_near_atoms": 0.81, "largest_shares": {"Ga47": 0.17, "Ga56": 0.16, "Ga41": 0.12, "Ga46": 0.1}}], "included_correction_for_periodic_images_eV": 0.26, "near_atoms_angstrom": {"Ga46": [0.58, 1.43, -0.07], "Ga41": [0.94, -0.7, -1.36], "Ga56": [0.29, -0.93, 1.73], "Ga47": [-1.93, -0.47, 0.74], "O142": [1.19, 0.8, 1.69], "O97": [0.46, -2.44, -0.94], "O116": [-2.61, 0.97, -0.43], "O94": [2.74, -0.55, -0.79], "O113": [-0.57, 2.91, -0.54], "O124": [-1.64, 1.53, 2.02], "O135": [1.83, -2.0, 1.38], "O103": [-2.45, -1.93, -0.49], "O108": [2.11, 2.37, -0.66], "Ga42": [-1.24, -3.02, -1.27], "O79": [-1.57, -0.33, -3.15], "O70": [1.18, -1.0, -3.25], "Ga53": [-2.6, 2.58, 0.7], "O144": [-0.6, -1.89, 3.18], "O125": [-3.61, -0.71, 1.52], "Si165": [-1.32, 1.63, 3.61], "O129": [0.72, 3.88, 1.63], "Ga57": [-1.19, -3.47, 2.54], "Ga50": [2.56, 3.95, 0.38], "O141": [3.47, 2.82, 1.58], "Ga52": [-0.4, 4.79, 0.38], "Si181": [-0.21, -1.23, 4.8], "O137": [-4.29, 2.16, 1.58], "Si152": [0.22, 4.27, 3.16], "Ga59": [5.11, 3.46, 2.02], "O224": [4.02, 4.32, 3.63], "O149": [-4.76, 5.05, 1.67]}}, "change of HSE06's formation energy in a cell of twice the area, eV": 0.14}], "to_add_to_HSE06's_formation_energies_eV": {"with O from β-Ga₂O₃ that is in equilibrium with the element Ga": -3.27}, "agreement_of_the_functionals": {"formation_energies_of_one_sign": "4 of 5"}, "run_times": ["r²SCAN relaxation in our DFT code (249 atoms): 51 s on 16 vCPUs (AMD EPYC).", "search of the defect's forms with the learned potential PET-MAD, 2 runs (248 atoms): 212 to 375 s each on 16 vCPUs (AMD EPYC, Intel Xeon).", "r²SCAN single point with a search for lower states in our DFT code (249 atoms): 101 s on 16 vCPUs (AMD EPYC).", "r²SCAN rough single points on the proposed forms in our DFT code, 7 runs (248 atoms): 33 to 159 s each on 16 vCPUs (AMD EPYC 9755, Intel Xeon 6975P-C).", "r²SCAN relaxation in our DFT code, 29 runs (248 to 249 atoms): 11 to 22 s each on one H100.", "relaxations with a learned potential, and not DFT, 10 runs (248 atoms): 9 to 32 s each on one shared H100.", "r²SCAN single point with a search for lower states in our DFT code, 6 runs (248 atoms): 12 to 18 s each on one H100.", "HSE06 relaxation in our DFT code (249 atoms): 293 s on 16 vCPUs (AMD EPYC).", "HSE06 single point with a search for lower states in our DFT code (249 atoms): 37 s on one H200.", "HSE06 relaxation in our DFT code, 10 runs (248 to 497 atoms): 14 to 87 s each on one H100.", "HSE06 single point with a search for lower states in our DFT code, 12 runs (248 atoms): 34 to 80 s each on one H100.", "HISS single point with a search for lower states in our DFT code, 6 runs (248 to 249 atoms): 50 to 82 s each on one H100.", "TASK single point with a search for lower states in our DFT code, 5 runs (248 atoms): 12 to 15 s each on one H100.", "TASK single point with a search for lower states in our DFT code (249 atoms): 143 s on 16 vCPUs (AMD EPYC).", "HSE06 relaxation in our DFT code (498 atoms): 26 s on one H200."]}